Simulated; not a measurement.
{"formula": "RbZr2(PO4)3", "space_group": "R-3c", "property": "point defect", "of": {"defect": "interstitial H"}, "method": {"name": "DD-RSH-CAM supercell at one k-point, with the atoms held where r²SCAN left them after a search in PBEsol, and corrected for its size", "program": "VASP 6.6.1, with our DFT code for the band gap and the permittivities, and pydefect 0.10.1 for the correction", "known_error": "Hydrogen's levels were 0.13 eV from measured ones on average in eight semiconductors, though in wide gaps it came out deep where a shallow state is also seen."}, "notes": ["Charges from +1 to −1 were calculated, in a supercell of 108 atoms whose images lie 9.6 Å apart. There, at one mean-value k-point, away from Γ, VASP relaxed twelve defect structures with PBEsol, and then, with r²SCAN, the best at each charge that the defect held. A relaxation stops, often at its first step in the second functional, once it is predicted to gain under 4 meV more in the first or 8 meV in the second, and that gain is counted. One that runs out of steps may have up to 50 meV left. The size correction (after Kumagai and Oba) uses a static permittivity of 9.5 to 9.7 by axis.", "VASP then ran DD-RSH-CAM on three of the defect's structures and on the perfect cell, with the atoms held. Those are the states that were stable in r²SCAN or might become so, and the hybrid hasn't tested any other charge. The valence-band top is the perfect cell's highest level, moved by r²SCAN's step from its k-point to the true top, and the gap of 9.0 eV is DD-RSH-CAM's by our DFT code. DD-RSH-CAM's share of exact exchange falls from 100% at short range to 35% at long range, which is the inverse of the crystal's electronic permittivity, and is half way between at 0.4 Å. Where a band edge is made of d levels whose shell isn't full, DD-RSH-CAM's gap can be far too wide: by 1 to 3 eV in the monoxides from MnO to NiO (Liu et al., 2020, J. Phys.: Condens. Matter 32, 015502). In our tests it is 0.7 eV too wide in TiO₂, whose shell is empty, and in LiCoO₂, whose cobalt has no moment, it is 6.5 eV where HSE06 gives 4.2.", "Only its likeliest places were calculated, so a lower one may have been missed. Only the nearest neighbours are listed, so longer bonds may be left out.", "The remaining notes are on the crystal's structure and ground state.", "The gap in r²SCAN is typically 20 to 30% too narrow, by our tests."], "structure": {"cell": {"a": 8.707, "c": 24.529}, "sites": [["Rb", "6b", 0, 0, 0], ["Zr", "12c", 0, 0, 0.1511], ["P", "18e", 0.2848, 0, 0.25], ["O", "36f", 0.0262, 0.2017, 0.9004], ["O", "36f", 0.0548, 0.2143, 0.2009]], "relaxed_in": "r²SCAN", "starting_structure": "a calculated one from the Materials Cloud three-dimensional crystals database, as copied in the data set Massive Atomic Diversity"}, "values": {"host_band_gap_eV": 8.95, "stable_charges": [1, -1], "transition_levels": [{"charges": "+1/-1", "above_valence_band_eV": 6.28, "below_conduction_band_eV": 2.67}]}, "ground_state": {"method": "r²SCAN", "program": "our DFT code", "energy_above_hull_meV_per_atom": 0, "magnetic_order": "none"}, "notes_on_the_results": {"notes": ["As the Fermi level rises through the gap, the defect's charge goes from +1 to −1. (+1/−1) lies 6.28 eV above the valence-band top and 2.67 eV below the conduction-band bottom. It takes more than one electron at once (negative U), and there the charge 0 lies 0.66 eV higher.", "Counting from the valence-band top, the study from r²SCAN's energies, in HSE06's gap of 6.3 eV, has (+1/−1) at 4.30 eV. That puts (+1/−1) 2.02 eV below HSE06's conduction-band bottom.", "At a charge of +1, it has 1 O at 0.98 Å. At a charge of −1, it has 1 Zr at 1.86 Å."]}, "run_times": {"this_property": ["Our DFT code, r²SCAN DFPT permittivity and Born charges with their ground state (36 atoms, 25 k-points, further k-points of its own for the field's response): 22 s on 16 vCPUs (AMD EPYC).", "Our DFT code, RPA@r²SCAN dielectric matrix at one q-point with its ground state (36 atoms, 1 k-point, 2,240 empty bands, 100 eV screening cutoff): 1.7 min on 16 vCPUs (Intel Xeon).", "Our DFT code, DD-RSH-CAM single point (36 atoms, 16 k-points): 1.9 min on 16 vCPUs (Intel Xeon).", "Our DFT code, DD-RSH-CAM's screened stand-in single point with band energies (36 atoms, 16 k-points, bands at 2 k-points): 3.1 min on 16 vCPUs (Intel Xeon).", "Our DFT code, r²SCAN single point (36 atoms, 25 k-points): 17 s on 4 vCPUs (Intel Xeon).", "Our DFT code, HSE06 single point with band energies (36 atoms, 16 k-points, bands at 2 k-points): 89 s on 16 vCPUs (AMD EPYC).", "Our DFT code, r²SCAN single point with band energies (36 atoms, 50 k-points, bands at 4 k-points): 13 s on 16 vCPUs (Intel Xeon).", "Our DFT code, r²SCAN DFPT Γ-point phonons, permittivity and Born charges with their ground state (36 atoms, 25 k-points, further k-points of its own for the field's response): 81 s on 16 vCPUs (AMD EPYC).", "pydefect, finite-size charge corrections, 14 runs: 2 to 4 s each on 4 vCPUs, summing to 38 s.", "Its runs, timed or not, include those on the perfect crystal, and the semilocal search for the defect's structures."]}}